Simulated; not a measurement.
{"formula": "Na2MoO4", "space_group": "Fddd", "property": "band gap under pressure", "method": {"name": "r²SCAN, from cells of slightly less and more volume with the shape and atoms relaxed, at 0 K", "program": "dft", "known_error": "In our tests of r²SCAN on nine mostly stiff crystals without moments, the gap's dE/d ln V was on average 1.0 eV from the measured one and its dE/dP 7 meV per GPa, though a soft crystal's error per GPa can be many times that."}, "notes": ["The remaining notes are on the crystal's structure and ground state.", "A real form can lie above another if it is made at high pressure or temperature. DFT can also misrank two forms, as r²SCAN puts rutile above anatase, and hcp Co above bcc.", "In a wide-gap oxide of Ti, V, Nb, Ta, Mo or W, the gap in r²SCAN is typically 0 to 15% below the measured edge of absorption, by our tests."], "caution": "Some of these results are doubtful; see the notes after them.", "values": {"gap_slope_with_pressure_meV_per_GPa": -10.9, "gap_slope_with_log_volume_eV": 0.4, "least_direct_gap_slope_with_log_volume_eV": 0.82, "hydrostatic_bulk_modulus_GPa": 36.7}, "structure": {"origin_choice": 2, "cell": {"a": 6.388, "b": 10.332, "c": 12.662}, "sites": [["Na", "16f", 0.125, 0.444, 0.125], ["Mo", "8a", 0.125, 0.125, 0.125], ["O", "32h", 0.0322, 0.2708, 0.4524]], "relaxed_in": "r²SCAN", "starting_structure": "a calculated one from the Materials Project"}, "ground_state": {"method": "r²SCAN", "program": "dft", "energy_above_hull_meV_per_atom": 37, "band_gap_eV": 4.57, "magnetic_order": "none"}, "notes_on_the_results": {"notes": ["With 2% less and more volume (steps of 0.02 in ln V), and the shape and atoms relaxed, the pressure changes by +0.78 and −0.69 GPa, which is a bulk modulus of 36.7 GPa. Each 1% of volume changes a by 0.34%, b by 0.47% and c by 0.19%.", "The r²SCAN gap changes by −8 meV when squeezed and by +8 meV when stretched, so dE/d ln V is 0.40 eV and dE/dP is −10.9 meV per GPa.", "The least direct gap changes by −16 meV when squeezed and by +16 meV when stretched, so its dE/d ln V is 0.82 eV and its dE/dP is −22.3 meV per GPa.", "A slope of under 1 eV in the volume is within the method's error, so even its sign is unsure.", "The remaining notes are on the crystal's structure and ground state.", "The crystal lies 37 meV per atom above another structure of this formula, a measured one (COD 2240655) in space group Fd-3m."]}, "run_times": {"this_property": ["r²SCAN relaxation in a fixed cell, 6 runs (14 atoms, 180 k-points): from 8 s (2 steps) to 13 s (4 steps) on 16 vCPUs (AMD EPYC), summing to 61 s.", "r²SCAN single point with band energies, 3 runs (14 atoms, 45 k-points): from 9 s (bands at 34 k-points) to 12 s (bands at 52 k-points) on 4 vCPUs (AMD EPYC), summing to 30 s.", "Together these used 18 vCPU-minutes."]}}